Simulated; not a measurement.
{"material": "amorphous Zn₆₄Ga₃₁In₅ oxide", "family": "amorphous oxide semiconductors", "design": {"base": "Zn", "second": "In", "second_percent": 5, "third": "Ga", "third_percent": 31, "fourth": null, "fourth_percent": 0}, "nominal_atomic_percent": {"Ga": 14.22, "In": 2.29, "O": 54.13, "Zn": 29.36}, "method": "One cell of this glass, which learned potentials quenched from the melt and DFT then relaxed. One cell's values scatter about the glass's. Springs kept the hot anions from pairing. So fast a quench leaves more disorder than a real glass has, and the composition may really crystallise or unmix. VASP then calculated the cells in r²SCAN+rVV10 at one k-point, without spin. A cell counts as relaxed if no force is over 0.15 eV/Å. A learned potential proposes how the ions follow a strain or a field, and directions in which it slides are pinned. That can leave one cell's modulus a fifth too high. The moduli are Voigt's averages, an upper bound. Neighbours are counted within 1.32 times the cation's usual distance to its three nearest anions, and their means are over the cations. The mean bond length averages each kind of bond's median. The formation energy is from the elements' crystals and molecules, whose runs had their own cutoff and k-meshes, with no correction. The electrons' responses are plain r²SCAN's. ε∞ is from our DFT code, by perturbation theory on a 3×3×3 mesh, with the cells as VASP had relaxed them. The ions' part of κ is VASP's, with Born charges from a finite field at one k-point. The spectrum is VASP's, of independent electrons on a 3×3×3 mesh, with the empty bands raised by HSE06's shift. Tauc's line is fitted where α is 30,000 to 200,000 per cm, and no gap is given where it ends well below the cells' lowest transitions. The index is at 633 nm, from our DFT code's ε∞, with that spectrum's dispersion.", "check_against_measurements": {"summary": "Against measurements on dense films and bulk glasses of oxides and oxynitrides, this method's mean error, and its root-mean-square error in a change, were: density 1% low and 5% (45 cases); Young's modulus 18% low and 21% (29 cases); index 1% high and 3% (34 cases); dielectric constant κ 3% low and 37% (76 cases); Tauc gap 13% low and 23% (31 cases, and 1 with no value). Over amorphous materials of all sorts, they were 1% high and 2% for 50 bond lengths, and 1% high and 13% for 53 coordination numbers. No formation energy or thermal conductivity was compared. Those cases had ε∞ from VASP's finite field at one k-point, so the index and κ with our DFT code's ε∞ haven't been compared with measurements.", "properties": {"density": {"bar": "met", "least_change_taken_as_resolved": "12%"}, "Young's modulus": {"bar": "missed, with an error in a change of 21% (23% among films), against a bar of 11% and 64% for predicting no change", "least_change_taken_as_resolved": "26%"}, "refractive index": {"bar": "missed, with an error in a change of 4.1% among films, against a bar of 3.5% and 19% for predicting no change", "least_change_taken_as_resolved": "7%"}, "dielectric constant κ": {"bar": "missed, with an error in a change of 37% (45% among films), against a bar of 15% and 90% for predicting no change", "least_change_taken_as_resolved": "57%"}, "mean bond length": {"bar": "missed, with an error in a change of 2.7% among films, against a bar of 2% and 22% for predicting no change", "least_change_taken_as_resolved": "4%"}, "mean coordination number": {"bar": "missed, with an error in a change of 13% (15% among films), against a bar of 10% and 69% for predicting no change", "least_change_taken_as_resolved": "17%"}}}, "atoms_in_the_cell": {"Ga": 14, "In": 2, "O": 53, "Zn": 29}, "density_g_per_cm3": 5.507, "youngs_modulus_gpa": 86.846, "mean_coordination": 4.311, "mean_bond_length_angstrom": 1.96, "formation_energy_ev_per_atom": -1.699, "static_dielectric_constant": 14.122, "refractive_index": 2.061, "bulk_modulus_gpa": 73.169, "shear_modulus_gpa": 33.347, "electronic_dielectric_constant": 4.023, "hse06_gap_between_levels_at_gamma_ev": 2.356, "failures": [], "structure_from_the_learned_potential": {"cubic_cell_side_angstrom": 10.691, "positions_angstrom": {"Ga": [[10.418, 7.098, 5.224], [7.87, 8.929, 7.482], [6.065, 9.576, 5.517], [2.634, 6.804, 6.12], [7.29, 4.974, 10.652], [5.491, 0.333, 9.786], [0.585, 7.936, 0.08], [3.746, 5.435, 3.928], [0.51, 4.708, 3.686], [4.601, 3.656, 9.242], [8.349, 9.928, 10.071], [10.297, 3.761, 1.133], [3.893, 10.027, 3.157], [1.603, 7.41, 2.827]], "In": [[9.885, 1.825, 3.45], [8.733, 7.561, 2.076]], "O": [[7.752, 10.324, 6.171], [5.711, 10.33, 3.856], [6.864, 10.088, 8.897], [1.957, 6.02, 4.024], [1.607, 1.448, 9.72], [1.092, 3.094, 4.463], [3.317, 2.891, 1.697], [10.478, 7.484, 3.368], [7.683, 2.749, 8.157], [10.485, 4.095, 9.988], [4.306, 5.604, 2.213], [4.454, 1.853, 9.53], [1.203, 7.95, 6.002], [0.564, 10.352, 6.829], [0.99, 4.864, 1.855], [4.546, 10.01, 6.443], [2.144, 7.509, 1.043], [0.103, 10.657, 3.986], [8.326, 3.593, 0.728], [4.249, 6.683, 5.182], [6.286, 3.439, 3.254], [8.068, 1.033, 2.727], [9.573, 3.961, 2.981], [3.1, 0.645, 4.347], [9.21, 8.925, 8.746], [6.127, 0.728, 0.768], [6.85, 5.239, 5.884], [4.14, 9.727, 9.718], [2.881, 2.083, 7.066], [6.43, 8.04, 6.641], [1.975, 5.271, 6.917], [3.612, 7.252, 7.749], [9.02, 0.971, 10.186], [9.126, 1.984, 5.458], [9.91, 6.826, 0.552], [7.937, 9.122, 0.963], [3.816, 3.766, 4.655], [2.372, 8.913, 3.591], [0.777, 7.207, 9.042], [5.934, 1.921, 5.623], [2.905, 4.484, 9.783], [0.188, 2.015, 1.597], [7.263, 5.999, 1.538], [5.17, 4.541, 7.777], [0.157, 2.754, 7.716], [4.866, 8.735, 2.005], [7.24, 7.684, 3.589], [5.634, 4.211, 10.686], [0.265, 9.618, 0.701], [7.966, 5.64, 9.097], [10.206, 5.278, 5.222], [2.92, 10.657, 1.604], [9.099, 7.849, 6.24]], "Zn": [[9.346, 2.643, 9.028], [7.521, 1.601, 6.696], [2.729, 4.75, 1.071], [4.153, 1.179, 6.025], [10.234, 3.498, 6.08], [3.5, 8.933, 0.621], [0.178, 0.774, 0.088], [2.376, 6.04, 8.707], [1.661, 10.035, 5.145], [2.416, 3.621, 6.107], [1.417, 3.355, 9.139], [2.691, 2.354, 3.467], [6.572, 9.959, 2.029], [5.732, 7.038, 2.376], [9.684, 0.062, 5.685], [4.225, 9.024, 7.999], [6.651, 1.536, 3.859], [7.187, 4.512, 7.68], [7.779, 4.422, 2.67], [5.102, 3.642, 1.777], [0.181, 8.588, 7.683], [1.104, 10.243, 2.363], [7.778, 1.732, 0.911], [9.831, 5.923, 9.507], [3.106, 1.465, 0.31], [5.256, 6.305, 6.899], [5.732, 3.815, 5.22], [7.577, 6.891, 5.285], [1.389, 1.121, 7.764]]}}, "structure_relaxed_by_dft": {"cubic_cell_side_angstrom": 10.6, "positions_angstrom": {"Ga": [[10.385, 7.068, 5.196], [7.771, 8.861, 7.479], [6.17, 9.2, 5.103], [2.664, 6.687, 6.037], [7.217, 5.1, 0.079], [5.464, 0.415, 9.627], [0.486, 7.872, 0.032], [3.777, 5.285, 3.928], [0.547, 4.663, 3.773], [4.593, 3.692, 9.13], [8.357, 9.906, 10.033], [10.195, 3.942, 1.162], [3.809, 9.898, 3.037], [1.579, 7.119, 2.658]], "In": [[9.866, 1.846, 3.427], [8.627, 7.612, 2.137]], "O": [[7.657, 10.119, 6.036], [5.624, 10.365, 3.666], [6.898, 10.151, 8.78], [1.996, 5.952, 4.109], [1.575, 1.461, 9.621], [1.056, 2.991, 4.43], [3.28, 2.879, 1.673], [10.357, 7.382, 3.331], [7.623, 2.681, 8.144], [10.412, 4.16, 9.907], [4.231, 5.59, 2.204], [4.394, 1.901, 9.38], [1.28, 7.913, 5.936], [0.485, 10.254, 6.746], [1.045, 5.064, 1.926], [4.596, 9.636, 6.036], [2.113, 7.431, 0.864], [0.045, 10.509, 3.905], [8.249, 3.721, 0.789], [4.355, 6.512, 5.183], [6.159, 3.43, 3.282], [8.04, 1.12, 2.686], [9.513, 4.05, 3.006], [2.98, 0.543, 4.235], [9.134, 8.829, 8.742], [6.032, 0.905, 0.711], [7.136, 4.905, 5.715], [4.185, 9.651, 9.491], [2.889, 1.847, 6.918], [6.414, 7.805, 6.783], [2.026, 5.158, 6.885], [3.553, 7.213, 7.715], [8.983, 1.044, 10.174], [8.976, 1.944, 5.4], [9.732, 6.753, 0.583], [7.787, 9.075, 0.971], [3.751, 3.626, 4.661], [2.298, 8.707, 3.408], [0.689, 7.129, 8.915], [5.875, 1.838, 5.656], [2.902, 4.479, 9.685], [0.252, 2.204, 1.597], [7.18, 6.065, 1.746], [5.189, 4.453, 7.58], [0.171, 2.753, 7.635], [4.805, 8.678, 1.87], [6.986, 7.848, 3.897], [5.572, 4.295, 10.597], [0.109, 9.547, 0.672], [7.802, 5.7, 9.041], [10.165, 5.25, 5.294], [2.837, 10.536, 1.475], [9.075, 7.772, 6.254]], "Zn": [[9.308, 2.637, 8.987], [7.427, 1.457, 6.725], [2.754, 4.743, 1.047], [4.158, 0.938, 5.858], [9.964, 3.48, 6.076], [3.455, 8.853, 0.453], [0.226, 0.856, 0.211], [2.31, 6.031, 8.652], [1.621, 9.855, 5.067], [2.353, 3.453, 6.124], [1.407, 3.366, 9.051], [2.664, 2.292, 3.431], [6.438, 10.028, 1.918], [5.594, 7.046, 2.435], [9.537, 0.005, 5.58], [4.349, 8.96, 7.759], [6.634, 1.559, 3.89], [7.246, 4.463, 7.614], [7.685, 4.419, 2.879], [5.099, 3.518, 1.723], [0.155, 8.521, 7.59], [1.067, 9.991, 2.334], [7.71, 1.861, 0.913], [9.681, 5.933, 9.357], [3.088, 1.477, 0.274], [5.202, 6.289, 7.026], [5.61, 3.733, 5.401], [7.557, 6.701, 5.42], [1.353, 1.059, 7.701]]}}, "run_times": ["r²SCAN response to a field in our DFT code, 4 runs (96 to 98 atoms): 24 to 29 s each on one H100."]}